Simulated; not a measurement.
{"formula": "KLaO2", "space_group": "R-3m", "property": "infrared spectrum", "method": {"name": "r²SCAN, from the harmonic vibrations at Γ and the Born charges", "program": "dft", "known_error": "In our tests of r²SCAN on 200 measured infrared and Raman lines of 41 crystals, half of the frequencies were within 1.6% and nine in ten within 7%, soft ones worst, but no intensity was compared with a measurement."}, "notes": ["By symmetry, the optical modes are A1g + Eg, seen in Raman spectra alone; and 2A2u + 2Eu, seen in infrared spectra alone.", "Only a few kinds of bond are examined in naming a mode's motion, so it may also stretch others.", "The lines are at their harmonic, transverse frequencies. Stability away from Γ wasn't calculated. Intensities are areas, averaged over directions and for a mole of the formula as it's written. A relative one has the largest as 100, and is null where symmetry forbids the line. Brackets give the direction of the field that is absorbed. Only the main shares of the kinetic energy are given.", "The remaining notes are on the crystal's structure and ground state.", "The gap in r²SCAN is typically 20 to 30% too narrow, by our tests."], "structure": {"cell": {"a": 3.717, "c": 18.651}, "sites": [["K", "3a", 0, 0, 0], ["La", "3b", 0, 0, 0.5], ["O", "6c", 0, 0, 0.2311]], "relaxed_in": "r²SCAN", "starting_structure": "a measured one from the Crystallography Open Database"}, "values": {"infrared_active_lines": 4, "strongest_line_cm-1": 201, "its_intensity_km_per_mol": 2175, "total_intensity_km_per_mol": 2727, "highest_polar_longitudinal_frequency_cm-1": 490, "lines": [{"frequency_cm-1": 90, "symmetry": "Eu (⊥ c)", "relative_intensity": 0, "raman_active": false, "kinetic_energy": "K 80%, La 20%"}, {"frequency_cm-1": 174, "symmetry": "A2u (∥ c)", "relative_intensity": 7, "raman_active": false, "kinetic_energy": "K 77%, O 15%"}, {"frequency_cm-1": 201, "symmetry": "Eu (⊥ c)", "relative_intensity": 100, "raman_active": false, "kinetic_energy": "O 84%", "motion": "stretches La–O"}, {"frequency_cm-1": 280, "symmetry": "Eg", "relative_intensity": null, "raman_active": true, "kinetic_energy": "O 100%", "motion": "stretches La–O"}, {"frequency_cm-1": 294, "symmetry": "A2u (∥ c)", "relative_intensity": 18, "raman_active": false, "kinetic_energy": "O 70%, La 26%"}, {"frequency_cm-1": 419, "symmetry": "A1g", "relative_intensity": null, "raman_active": true, "kinetic_energy": "O 100%"}]}, "ground_state": {"method": "r²SCAN", "program": "dft", "energy_above_hull_meV_per_atom": 0, "magnetic_order": "none"}, "notes_on_the_results": {"notes": ["The Born charges, as means over directions and each element's atoms, are 1.16 for K, 3.79 for La and −2.48 for O. A line's dipole needn't follow from the mean Born charges, since their principal values run from 2.44 to 4.47 for La."]}, "run_times": {"this_property": ["r²SCAN DFPT Γ-point phonons, permittivity and Born charges with their ground state (4 atoms, 108 k-points, further k-points of its own for the field's response): 13 s on 4 vCPUs (AMD EPYC)."]}}